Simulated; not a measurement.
{"formula": "Rb2PuZrSe4", "space_group": "P2/m", "property": "plasma frequency and Fermi velocity", "method": {"name": "r²SCAN+rVV10", "program": "The DFT code and BoltzTraP2 26.3.1", "known_error": "In our tests on 28 metals, its plasma frequencies missed the measured ones by 13% in the median and were mostly too high, most of all in the magnets Fe and FeSn, at 1.7 and 2.6 times the measured."}, "notes": ["BoltzTraP2 interpolated the bands from 7038 irreducible k-points. The sums over the Fermi surface are at 300 K, without spin–orbit coupling. The plasma frequency is Drude's, unscreened. All electrons are taken to have one mean free path λ, which isn't calculated. Correlations that make electrons heavier are left out.", "In reality an actinide's 5f bands are much changed by spin–orbit coupling and by correlation, which are left out, so these figures are only a rough guide wherever those bands reach the Fermi level.", "These are the figures of the magnetic order that is given, and can change much with that order.", "The remaining notes are on the crystal's structure and ground state.", "A partly filled 5f shell has several states in r²SCAN, and a calculation can end in one that is up to 0.1 eV per atom above the lowest, with another gap and another ranking of the magnetic orders. In our tests, r²SCAN's volumes for metals with moments on plutonium ran from 6% too small to 10% too large.", "The ground state's moments on plutonium are the spins alone, without the orbital moments that spin–orbit coupling brings. The real moments on plutonium, and their order, may be quite different, and in many such metals they vanish.", "DFT can miss strong correlation in the 5f bands of plutonium, so the real states at the Fermi level may be quite different.", "r²SCAN+rVV10 can give a metal moments that are too large, or that the real one lacks, and can choose the wrong order."], "caution": "Some of these results are doubtful; see the notes after them.", "structure": {"cell": {"a": 7.212, "b": 4.107, "c": 8.245, "beta": 106.59}, "sites": [["Rb", "1a", 0, 0, 0], ["Rb", "1e", 0.5, 0.5, 0], ["Pu", "1f", 0, 0.5, 0.5], ["Zr", "1g", 0.5, 0, 0.5], ["Se", "2m", 0.2516, 0, 0.6994], ["Se", "2n", 0.2852, 0.5, 0.3063]], "relaxed_in": "r²SCAN+rVV10", "starting_structure": "a calculated one from the Alexandria database"}, "values": {"plasma_frequency_eV": 1.37, "rms_fermi_velocity_1e5_m_per_s": 2.1, "resistivity_times_mean_free_path_1e-16_ohm_m2": 69.8, "lowest_plasma_frequency_eV": 0.09, "highest_plasma_frequency_eV": 1.92, "resistivity_times_mean_free_path_along_best_axis_1e-16_ohm_m2": 38.2, "resistivity_times_mean_free_path_along_worst_axis_1e-16_ohm_m2": null}, "ground_state": {"method": "r²SCAN+rVV10", "program": "dft", "energy_above_hull_meV_per_atom": 28, "magnetic_order": "antiferromagnetic", "kind_of_order_is_decided_in_this_method": false}, "notes_on_the_results": {"notes": ["The plasma frequency is 1.92 eV along b, 1.38 along a and 0.09 normal to the ab plane, with a root mean square of 1.37. On their own k-mesh, these sums have 0.47 states per eV and atom at the Fermi level.", "The resistivity times λ is 38.2 × 10⁻¹⁶ Ω m² along b, 59.7 along a and 13000 normal to the ab plane, with a harmonic mean of 69.8. A product of over 999 isn't given as a value, since it is only rough, and the k-mesh's noise can make it far too low.", "A plasma frequency under 0.2 eV may be mostly the k-mesh's noise.", "The remaining notes are on the crystal's structure and ground state.", "The magnetic order is undecided, since the lowest states are too close to rank with confidence."]}, "run_times": {"this_property": ["r²SCAN+rVV10 single point with band energies, with its SCF unconverged, 26 runs (16 atoms, 180 k-points, spin-polarised): from 6.7 min (bands at 587 k-points) to 17 min (bands at 586 k-points) on 16 vCPUs (Intel Xeon), summing to 4.7 h.", "r²SCAN+rVV10 single point with band energies, 26 runs (16 atoms, 180 k-points, spin-polarised): from 4.6 min (bands at 126 k-points) to 12 min (bands at 633 k-points) on 32 vCPUs (Intel Xeon), summing to 3.4 h.", "BoltzTraP2, band interpolation and Boltzmann transport, 5 runs (16 atoms, 14 bands): from 3 s (52 irreducible k-points) to 38 s (2,534 irreducible k-points) on 4 vCPUs (AMD EPYC), summing to 53 s.", "BoltzTraP2, band interpolation and Boltzmann transport (16 atoms, 14 bands, 7,038 irreducible k-points): 2.2 min on 32 vCPUs (Intel Xeon).", "Together these used 184 vCPU-hours."]}}